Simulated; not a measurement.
{"formula": "Y2WC2", "space_group": "P4_2/mnm", "property": "optical response and colour of a metal", "method": {"name": "r²SCAN", "program": "dft", "known_error": "In our tests on 21 metals, its reflectance near 633 nm missed the measured one by 4 percentage points in the median, but by 19 to 28 in copper, TiN and AuAl₂, and in an earlier test by 38 in VN."}, "notes": ["The spectrum is that of independent particles, without local fields or spin–orbit coupling. The free electrons' damping isn't calculated, but taken as 0.1 eV. The transitions between bands are smeared by 0.1 eV, and their lifetimes, which would smooth peaks and dips, are left out.", "A reflectance is a flat surface's at normal incidence, and the colour is that of its mirror reflection in daylight. They and ε are means over polarisations. The film is free-standing and has that mean ε, and the sunlight is AM1.5G. The sphere is far smaller than the wavelength, and a value for a range is a mean over photon energy. The dip is the lowest clear local minimum from 390 to 750 nm, and its place is only rough.", "The lowest plasmon is taken as the first energy at which ε₁ rises through zero with an ε₂ under 2, or under 5 if that zero is sharp. The strongest peak of energy loss can lie far higher. Over 8 eV ε₁ often grazes zero, so the plasmon can be many eV wide, and another zero could have counted. Its energy hasn't been tested against measurement."], "structure": {"cell": {"a": 5.727, "c": 9.893}, "sites": [["Y", "8j", 0.1996, 0.1996, 0.3425], ["W", "4f", 0.1778, 0.1778, 0], ["C", "4c", 0, 0.5, 0], ["C", "4e", 0, 0, 0.1526]], "relaxed_in": "r²SCAN", "starting_structure": "a guess, made by putting other elements into another crystal's structure, and relaxing or resizing it with learned potentials"}, "values": {"unscreened_plasma_energy_of_free_electrons_eV": 2.32, "least_unscreened_plasma_energy_over_polarisations_eV": 1.99, "polarisation_of_plasmon_and_onset": "across c", "lowest_plasmon_eV": 16.94, "interband_onset_eV": null, "reflectance_percent": {"450 nm": 38, "550 nm": 42, "633 nm": 47, "650 nm": 48}, "permittivity_at_633_nm": {"ε1": 1.3, "ε2": 15}, "dip_in_reflectance": {"wavelength_nm": 480, "reflectance_percent": 35}, "interband_ε2": {"0.5 eV": 35, "0.75 eV": 23, "1 eV": 30, "1.25 eV": 20, "1.5 eV": 17, "2 eV": 14, "3 eV": 11, "5 eV": 8.1}, "colour_CIELAB": {"L*": 71, "a*": 5, "b*": 6, "C*": 8}, "sunlight_absorbed_by_an_opaque_piece_percent": 53, "daylight_through_a_10_nm_film_percent": 37, "width_of_hyperbolic_range_eV": 0.0, "absorption_of_a_small_sphere_in_water_um2_per_um3": {"400 to 700 nm": 17, "700 to 1350 nm": 6.2}, "mean_interband_ε2_from_800_to_2500_nm": 24}, "ground_state": {"method": "r²SCAN", "program": "dft", "energy_above_hull_meV_per_atom": 0, "magnetic_order": "none"}, "notes_on_the_results": {"notes": ["The free electrons' plasma energy is 2.32 eV (2.5 across c and 2.0 along c). The plasmon is given for light polarised across c, where the crystal conducts best. That polarisation's ε₁ first rises through zero at 0.60 eV, but with an ε₂ of 31 that is too damped to count as a plasmon. The lowest zero that is sharp, or has little loss, is the plasmon at 16.94 eV.", "For light polarised across c, the ε₂ of the transitions between bands is already over 1 at 0.3 eV, the lowest energy that is looked at, so no onset is given. A clear window, in which it stays under 1 just above the plasmon, is looked for only where the plasmon lies under 5 eV.", "At 633 nm, by axis, ε is −0.29 + 16i across c and 4.6 + 12i along c. Depending on the polarisation, it reflects 51% across c and 40% along c, a contrast of 11 points.", "Between 0.5 and 5 eV, a small sphere of it in water absorbs with its most prominent peak at 2.36 eV, where its cross-section for each volume is 19 μm² per μm³ and ε is 0.96 + 9.4i for the polarisation that absorbs most. By 5 eV that cross-section has risen further, to 48. The sphere's plasmon needs ε₁ near −3.5 and a small ε₂.", "From 5.73 eV to 6.61 eV, ε₁ is negative for one polarisation and positive for another, and that is the widest of several such stretches. But to count as hyperbolic it has to be larger in size than ε₂ in both, and no such range is 0.05 eV wide. Within that stretch it comes nearest at 6.06 eV, where ε is 1.2 + 7.3i across c and −1.5 + 8.5i along c."]}, "run_times": {"this_property": ["r²SCAN single point with independent-particle optics (20 atoms, 192 k-points, 48-point k-mesh for the optics, 247 bands, k·p interpolation between the k-points): 2.7 min on 4 vCPUs (AMD EPYC)."]}}